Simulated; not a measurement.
{"formula": "La2NbN3", "space_group": "C2/c", "property": "Bader charges", "method": {"name": "r²SCAN, with Bader's analysis of the density", "program": "our DFT code", "known_error": "In our tests on over 100 crystals, our DFT code's and VASP's mean charges of an element differed by 0.01 e in the median, and by about 0.3 e at most, in perchlorates, where our DFT code's match a calculation with all the electrons."}, "notes": ["A Bader charge is not an oxidation state: in a salt it's usually smaller, and in an alloy it also counts how the atoms share the space.", "Our own script averages the atoms' charges, and gives any maximum of the density on a bond between two like atoms of a non-metal or metalloid to those atoms.", "Electrons between the atoms, as in an electride, count as an atom's unless the density has a maximum there."], "values": {"mean_charges_e": {"La": 1.71, "Nb": 1.67, "N": -1.7}, "mean_basin_volumes_Å3": {"La": 20.2, "Nb": 13.6, "N": 15.2}}, "structure": {"cell": {"a": 5.606, "b": 11.32, "c": 12.595, "beta": 94.69}, "sites": [["La", "8f", 0.2173, 0.1988, 0.3592], ["La", "8f", 0.2306, 0.1133, 0.9225], ["Nb", "8f", 0.2063, 0.4968, 0.8289], ["N", "4e", 0, 0.0061, 0.25], ["N", "4e", 0, 0.3616, 0.25], ["N", "8f", 0.1964, 0.3312, 0.8841], ["N", "8f", 0.2371, 0.0998, 0.5435]], "relaxed_in": "r²SCAN", "starting_structure": "a calculated one from the Alexandria database"}, "ground_state": {"method": "r²SCAN", "program": "our DFT code", "energy_above_hull_meV_per_atom": 21, "magnetic_order": "none"}, "run_times": {"this_property": ["Our DFT code, r²SCAN single point with Bader charges (24 atoms, 240 k-points): 35 s on 16 vCPUs (Intel Xeon)."]}}